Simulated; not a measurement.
{"formula": "Zn4MnSe5", "space_group": "R3m", "property": "electric field gradients and quadrupole couplings", "method": {"name": "r²SCAN", "program": "dft", "known_error": "In our tests on 74 crystals, none a known magnet or with a U, 83 quadrupole couplings lay typically 10% from the measured ones, but small ones can be far off, and in four salts with nearly degenerate d orbitals Fe's Mössbauer splittings were mostly 1.6 to 3 times too large."}, "notes": ["The gradients are for atoms at rest. Vzz is the tensor's principal value of largest size. A coupling is the size of eQVzz/h, for the isotope's tabulated quadrupole moment Q (Stone, IAEA, INDC(NDS)-0833, 2021). A site's number counts its element's sites in the structure's order.", "The gradients are those of the magnetic state, whose order, uneven filling of the orbitals or slight distortion can give a site a gradient or an asymmetry that the structure's symmetry forbids. Where it makes a site's atoms differ, the largest is given. An NQR line leaves out the hyperfine field of that order, which would split it.", "The remaining notes are on the crystal's structure and ground state.", "r²SCAN can choose the wrong magnetic order, or give one to a crystal that really has none."], "caution": "The crystal's structure or ground state is in some doubt; see the notes after the results.", "structure": {"cell": {"a": 4.022, "c": 49.624}, "sites": [["Zn", "3a", 0, 0, 0], ["Zn", "3a", 0, 0, 0.1972], ["Zn", "3a", 0, 0, 0.399], ["Zn", "3a", 0, 0, 0.7981], ["Mn", "3a", 0, 0, 0.5983], ["Se", "3a", 0, 0, 0.1477], ["Se", "3a", 0, 0, 0.3496], ["Se", "3a", 0, 0, 0.5471], ["Se", "3a", 0, 0, 0.7487], ["Se", "3a", 0, 0, 0.9505]], "relaxed_in": "r²SCAN", "starting_structure": "a calculated one from the Alexandria database"}, "values": {"sites": {"Zn1": {"Vzz_1e21_V_per_m2": 0.43, "asymmetry": 0.02, "isotope": "67Zn", "quadrupole_coupling_size_MHz": 1.27, "highest_NQR_line_MHz": 0.381}, "Zn2": {"Vzz_1e21_V_per_m2": -0.26, "asymmetry": 0.14, "isotope": "67Zn", "quadrupole_coupling_size_MHz": 0.767, "highest_NQR_line_MHz": 0.229}, "Zn3": {"Vzz_1e21_V_per_m2": -0.034, "asymmetry": 0.16, "isotope": "67Zn", "quadrupole_coupling_size_MHz": 0.101, "highest_NQR_line_MHz": 0.03}, "Zn4": {"Vzz_1e21_V_per_m2": -0.009, "asymmetry": 0.71, "isotope": "67Zn", "quadrupole_coupling_size_MHz": 0.026, "highest_NQR_line_MHz": 0.007}, "Mn": {"Vzz_1e21_V_per_m2": -0.43, "asymmetry": 0.79, "Vzz_axis": "at 39° to its shortest bond (to Se)", "isotope": "55Mn", "quadrupole_coupling_size_MHz": 3.42, "highest_NQR_line_MHz": 0.937}, "Se1": {"Vzz_1e21_V_per_m2": -0.4, "asymmetry": 0.13}, "Se2": {"Vzz_1e21_V_per_m2": -0.46, "asymmetry": 0.18}, "Se3": {"Vzz_1e21_V_per_m2": -5.42, "asymmetry": 0.01}, "Se4": {"Vzz_1e21_V_per_m2": -0.47, "asymmetry": 0.12}, "Se5": {"Vzz_1e21_V_per_m2": 7.06, "asymmetry": 0.07}}}, "ground_state": {"method": "r²SCAN", "program": "dft", "energy_above_hull_meV_per_atom": 6, "magnetic_order": "antiferromagnetic"}, "notes_on_the_results": {"notes": ["By Löwdin's projections, Mn's d orbitals hold 5.37 electrons, and dxy + dx²−y² − (dxz + dyz)/2 − dz² is 0.00, with z along the axis of Vzz. These counts move charge from anions to cations, so they compare only between sites with like neighbours, and to about 0.03 electron. A positive imbalance makes Vzz more positive, but uneven p orbitals, which aren't counted, often outweigh it.", "The remaining notes are on the crystal's structure and ground state.", "A non-collinear magnetic order, of which none was calculated, is likely to be lower.", "In its magnetic order, a distortion shifts atoms by up to 0.02 Å, which is averaged out in the structure that is given.", "Without a U, the gap in r²SCAN of a compound with moments on an open d shell can be several times too narrow."]}, "run_times": {"this_property": ["r²SCAN single point with electric field gradients (40 atoms, 128 k-points, spin-polarised): 7.3 min on 16 vCPUs (AMD EPYC).", "r²SCAN single point (40 atoms, 128 k-points, spin-polarised): 8.7 min on 16 vCPUs (AMD EPYC).", "Together these used 4.3 vCPU-hours."]}}